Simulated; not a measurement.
{"series": "dissociative adsorption, as the site changes (reaction: SiH₄(g) → SiH₃* + H*; crystal: Ge; face: (001)-2×1; cover of the other sites: none; site's atoms: Ge and Sn)", "what_changes": "the site", "about": "These values are gathered from the members' own records, and the series may have further members that aren't given here. A pair of members is compared in the methods that have both. The methods disagree on it if two put it in opposite orders, each by more than any stated margin, and it's otherwise too close to tell if one is within that margin. Signs are counted likewise. A percentage is null where the mean size is within the margin. Agreement between methods doesn't show that they're right.", "quantities": [{"quantity": "the adsorption energy, in eV", "methods_and_checks": ["Plane-wave PAW DFT on slabs in the DFT code, with no zero-point terms. A learned potential proposed the structures, r²SCAN+rVV10 converged them, and any other method is a single point on those. This sort of step missed our check against measurements. Against 3 measured activation energies of hydrides' and HCl's sticking on Si(001) and Ge(001), with zero-point terms added and the lowest of our mechanisms for each, r²SCAN+rVV10 was off by 0.33 eV on average (98% of their mean size), and too low in each. On the same structures the error was 0.26 eV (77%) in HSE06-D3(BJ), 0.21 eV (62%) in rev-vdW-DF2, 0.19 eV (57%) in RPBE. An apparent activation energy of sticking is only a rough measure of the saddle's energy from the gas. RPBE has no dispersion term, so can put a state that dispersion binds, as it does a large adsorbed molecule, far too high. The methods' agreement is therefore also counted without it."], "members": [{"member": "at neighbouring atoms of two dimers in one row (bare Ge and bare Sn)", "r²SCAN+rVV10": -0.36, "HSE06-D3(BJ)": -0.48, "rev-vdW-DF2": -0.28, "RPBE": 0.24}, {"member": "at the two atoms of one dimer (bare Ge and bare Sn)", "r²SCAN+rVV10": -0.34, "HSE06-D3(BJ)": -0.41, "rev-vdW-DF2": -0.26, "RPBE": 0.09}], "agreement": {"margin": 0.03, "all methods but RPBE": {"on_each_member's_sign": {"agree": 2, "disagree": 0}, "on_each_pair's_order": {"agree": 0, "disagree": 0, "too_close_to_tell": 1}}, "all methods": {"on_each_member's_sign": {"agree": 0, "disagree": 2}, "on_each_pair's_order": {"agree": 0, "disagree": 1}}, "HSE06-D3(BJ) against r²SCAN+rVV10": {"on_each_member's_sign": {"agree": 2, "disagree": 0}, "on_each_pair's_order": {"agree": 0, "disagree": 0, "too_close_to_tell": 1}, "mean_difference": -0.095, "mean_absolute_difference_as_percent_of_the_mean_size": 27.1, "mean_absolute_difference_in_changes_between_members_as_percent_of_their_mean_size": null}, "rev-vdW-DF2 against r²SCAN+rVV10": {"on_each_member's_sign": {"agree": 2, "disagree": 0}, "on_each_pair's_order": {"agree": 0, "disagree": 0, "too_close_to_tell": 1}, "mean_difference": 0.08, "mean_absolute_difference_as_percent_of_the_mean_size": 22.9, "mean_absolute_difference_in_changes_between_members_as_percent_of_their_mean_size": null}, "RPBE against r²SCAN+rVV10": {"on_each_member's_sign": {"agree": 0, "disagree": 2}, "on_each_pair's_order": {"agree": 0, "disagree": 0, "too_close_to_tell": 1}, "mean_difference": 0.515, "mean_absolute_difference_as_percent_of_the_mean_size": 147.1, "mean_absolute_difference_in_changes_between_members_as_percent_of_their_mean_size": null}}}, {"quantity": "the reaction energy, in eV", "methods_and_checks": ["Plane-wave PAW DFT on slabs in the DFT code, with no zero-point terms. A learned potential proposed the structures, r²SCAN+rVV10 converged them, and any other method is a single point on those. This sort of step missed our check against measurements. Against 3 measured activation energies of hydrides' and HCl's sticking on Si(001) and Ge(001), with zero-point terms added and the lowest of our mechanisms for each, r²SCAN+rVV10 was off by 0.33 eV on average (98% of their mean size), and too low in each. On the same structures the error was 0.26 eV (77%) in HSE06-D3(BJ), 0.21 eV (62%) in rev-vdW-DF2, 0.19 eV (57%) in RPBE. An apparent activation energy of sticking is only a rough measure of the saddle's energy from the gas. RPBE has no dispersion term, so can put a state that dispersion binds, as it does a large adsorbed molecule, far too high. The methods' agreement is therefore also counted without it."], "members": [{"member": "at neighbouring atoms of two dimers in one row (bare Ge and bare Sn)", "r²SCAN+rVV10": -0.95, "HSE06-D3(BJ)": -0.99, "rev-vdW-DF2": -0.62, "RPBE": -0.33}, {"member": "at the two atoms of one dimer (bare Ge and bare Sn)", "r²SCAN+rVV10": -1.21, "HSE06-D3(BJ)": -1.27, "rev-vdW-DF2": -0.84, "RPBE": -0.56}], "agreement": {"margin": 0.03, "all methods but RPBE": {"on_each_member's_sign": {"agree": 2, "disagree": 0}, "on_each_pair's_order": {"agree": 1, "disagree": 0}}, "all methods": {"on_each_member's_sign": {"agree": 2, "disagree": 0}, "on_each_pair's_order": {"agree": 1, "disagree": 0}}, "HSE06-D3(BJ) against r²SCAN+rVV10": {"on_each_member's_sign": {"agree": 2, "disagree": 0}, "on_each_pair's_order": {"agree": 1, "disagree": 0}, "mean_difference": -0.05, "mean_absolute_difference_as_percent_of_the_mean_size": 4.6, "mean_absolute_difference_in_changes_between_members_as_percent_of_their_mean_size": 7.7}, "rev-vdW-DF2 against r²SCAN+rVV10": {"on_each_member's_sign": {"agree": 2, "disagree": 0}, "on_each_pair's_order": {"agree": 1, "disagree": 0}, "mean_difference": 0.35, "mean_absolute_difference_as_percent_of_the_mean_size": 32.4, "mean_absolute_difference_in_changes_between_members_as_percent_of_their_mean_size": 15.4}, "RPBE against r²SCAN+rVV10": {"on_each_member's_sign": {"agree": 2, "disagree": 0}, "on_each_pair's_order": {"agree": 1, "disagree": 0}, "mean_difference": 0.635, "mean_absolute_difference_as_percent_of_the_mean_size": 58.8, "mean_absolute_difference_in_changes_between_members_as_percent_of_their_mean_size": 11.5}}}]}